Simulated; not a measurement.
{"formula": "Ba8RhAu3", "space_group": "C222", "property": "relaxed structure and formation energy", "method": {"name": "r²SCAN", "program": "dft", "known_error": "On alloys and other crystals with few anions or none in our tests, it missed measured formation enthalpies by 0.05 eV per atom and volumes by 1.5% on average. Its competing phases and elements may have used any of our builds. Put on one zero, their energies agreed within 0.13 meV per atom in nine of ten, but about one magnetic run in fifty ended in another state."}, "notes": ["A learned potential took the relaxation's first steps, and DFT finished it. No distortion of lower symmetry was looked for, except any that an order of spins or orbitals brings, so the crystal may be unstable against one.", "The values with spin–orbit coupling rest on a further run, with no atom moved. All the others leave it out.", "The hull is built from a list of measured and predicted phases of these elements, in the same method. Most of those were relaxed by a learned potential and then loosely by DFT, which in a few left the potential's cell as it was.", "In our tests the cohesive energies of 22 transition metals missed by 0.4 eV per atom on average, and a compound carries its elements' errors in proportion.", "The states at the Fermi level are averaged over about 0.1 eV.", "A label such as Ba1 counts that element's sites, in the structure's order.", "The formation energy is relative to bcc Ba, fcc Rh and fcc Au.", "Our list of phases has no other structure of this formula, so none was compared."], "structure": {"cell": {"a": 9.222, "b": 13.454, "c": 9.303}, "sites": [["Ba", "4g", 0, 0.2263, 0], ["Ba", "4h", 0, 0.2425, 0.5], ["Ba", "8l", 0.2336, 0.0069, 0.2351], ["Rh", "2a", 0, 0, 0], ["Au", "2d", 0, 0, 0.5], ["Au", "4k", 0.25, 0.25, 0.251]], "relaxed_in": "r²SCAN", "before_relaxation": {"source": "a calculated one from the Alexandria database", "space_group": "C222", "cell": {"a": 9.251, "b": 13.445, "c": 9.387}, "sites": [["Ba", "4g", 0, 0.2297, 0], ["Ba", "4h", 0, 0.244, 0.5], ["Ba", "8l", 0.2354, 0.0046, 0.2358], ["Rh", "2a", 0, 0, 0], ["Au", "2d", 0, 0, 0.5], ["Au", "4k", 0.25, 0.25, 0.2514]]}}, "values": {"formation_energy_eV_per_atom": -0.499, "energy_above_hull_meV_per_atom": 0, "cohesive_energy_eV_per_atom": 3.17, "band_gap_eV": 0.0, "states_at_fermi_level_per_eV_per_atom": 0.55, "unenhanced_sommerfeld_coefficient_mJ_per_K2_per_mol_of_atoms": 1.29, "density_g_per_cm3": 5.16, "volume_Å3_per_atom": 48.09, "magnetic_order": "none", "formation_energy_with_spin_orbit_eV_per_atom": -0.495, "band_gap_with_spin_orbit_eV": 0.0, "states_at_fermi_level_with_spin_orbit_per_eV_per_atom": 0.55, "dimensions_of_bonding": 3, "is_polar": false, "nearest_neighbours_Å": {"Ba–Rh": 3.05, "Ba–Au": 3.26}, "neighbours": {"Ba1": "1 Rh at 3.05 Å and 2 Au at 3.30 Å", "Ba2": "3 Au (1 at 3.26 and 2 at 3.27 Å)", "Ba3": "1 Rh at 3.07 Å and 2 Au at 3.27 and 3.28 Å", "Rh": "6 Ba (2 at 3.05 and 4 at 3.07 Å) [octahedron]", "Au1": "6 Ba (2 at 3.26 and 4 at 3.27 Å) [octahedron, angles 82 to 98°]", "Au2": "6 Ba (2 at 3.27, 2 at 3.28 and 2 at 3.30 Å) [octahedron, angles 81 to 96°]"}, "lowest_mixture_of_other_formulas": [{"formula": "Ba6RhAu2", "space_group": "P2_1/c", "share_of_atoms": 0.75, "formation_energy_eV_per_atom": -0.472, "structure_is_from": "OQMD"}, {"formula": "Ba2Au", "space_group": "Fd-3m", "share_of_atoms": 0.25, "formation_energy_eV_per_atom": -0.562, "structure_is_from": "Alexandria"}], "energy_above_that_mixture_meV_per_atom": -5}, "notes_on_the_results": {"notes": ["The relaxed crystal is itself among the listed phases, one from Alexandria.", "No lower state came from starting with parallel spins."]}, "run_times": {"relaxation_and_ground_state": ["The learned potential PET-MAD, first guess at the structure, which DFT may not use (12 atoms): 12 s on 4 vCPUs (Intel Xeon).", "r²SCAN single point, 4 runs (12 atoms): from 31 s (60 k-points, light settings) to 3.0 min (60 k-points, spin-polarised, light settings) on 4 vCPUs (AMD EPYC), summing to 6.1 min.", "r²SCAN relaxation, 2 runs (12 atoms): 21 s (180 k-points, 2 steps) and 38 s (72 k-points, 5 steps) on 16 vCPUs.", "r²SCAN single point with band energies (12 atoms, 72 k-points, bands at 76 k-points): 31 s on 16 vCPUs (AMD EPYC).", "r²SCAN single point with density of states (12 atoms, 48 k-points, 384-point k-mesh for the density of states): 37 s on 16 vCPUs (Intel Xeon).", "r²SCAN+SOC single point with density of states (12 atoms, 48 k-points, 384-point k-mesh for the density of states): 1.8 min on 16 vCPUs (AMD EPYC).", "Together these used 89 vCPU-minutes."]}}